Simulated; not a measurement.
{"formula": "Ba2CaSn2Sb4", "space_group": "C2/m", "property": "Bader charges", "method": {"name": "r²SCAN+rVV10, with Bader's analysis of the density", "program": "our DFT code", "known_error": "In our tests on over 100 crystals, our DFT code's and VASP's mean charges of an element differed by 0.01 e in the median, and by about 0.3 e at most, in perchlorates, where our DFT code's match a calculation with all the electrons."}, "notes": ["A Bader charge is not an oxidation state: in a salt it's usually smaller, and in an alloy it also counts how the atoms share the space.", "Our own script averages the atoms' charges, and gives any maximum of the density on a bond between two like atoms of a non-metal or metalloid to those atoms.", "Electrons between the atoms, as in an electride, count as an atom's unless the density has a maximum there.", "The values leave out spin–orbit coupling."], "structure": {"cell": {"a": 16.327, "b": 5.366, "c": 7.294, "beta": 107.86}, "sites": [["Ba", "4i", 0.1373, 0, 0.6048], ["Ca", "2a", 0, 0, 0], ["Sn", "4i", 0.3409, 0, 0.9741], ["Sb", "4i", 0.2069, 0, 0.1929], ["Sb", "4i", 0.4963, 0, 0.7124]], "relaxed_in": "r²SCAN+rVV10", "starting_structure": "a calculated one from the Alexandria database"}, "values": {"mean_charges_e": {"Ba": 1.3, "Ca": 1.4, "Sn": 0.1, "Sb": -1.05}, "mean_basin_volumes_Å3": {"Ba": 30.1, "Ca": 15.8, "Sn": 28.3, "Sb": 42.9}}, "ground_state": {"method": "r²SCAN+rVV10", "program": "our DFT code", "energy_above_hull_meV_per_atom": 56, "magnetic_order": "none"}, "run_times": {"this_property": ["Our DFT code, r²SCAN+rVV10 single point with Bader charges (9 atoms, 315 k-points): 18 s on 16 vCPUs (AMD EPYC)."]}}